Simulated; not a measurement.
{"formula": "MnTiS3", "space_group": "R-3", "property": "electronic permittivity and Born charges", "method": {"name": "HSE06 perturbation theory, with the ions held, on the structure from r²SCAN, in its magnetic order", "program": "dft", "known_error": "In our tests of HSE06 on 15 magnetic insulators, beside four in which it gave no value or didn't finish, the electronic permittivity was typically 6% from the measured one, and no crystal's mean error was much over 10%, except in two compounds of Eu, whose values were 20 and 51% too high."}, "notes": ["The indices and the reflectance, at normal incidence, hold well below the gap and above the vibrations, and the polarisability is by Clausius and Mossotti's relation. A single permittivity is a mean over directions, and the single index and the reflectance follow from the mean electronic permittivity. The principal indices are listed lowest first, and the birefringence is their spread.", "Tensors have x along a and y in the plane of a and b, and a Born tensor is that of the atom at its site's listed position, with a row for each direction of the field.", "The structure's stability wasn't tested in HSE06.", "The remaining notes are on the crystal's structure and ground state.", "r²SCAN can choose the wrong magnetic order, or give one to a crystal that really has none."], "caution": "Some of these results are doubtful; see the notes after them.", "structure": {"cell": {"a": 6.135, "c": 17.016}, "sites": [["Mn", "6c", 0, 0, 0.153], ["Ti", "6c", 0, 0, 0.3417], ["S", "18f", -0.0126, 0.3104, 0.7482]], "relaxed_in": "r²SCAN", "starting_structure": "a calculated one from the Alexandria database"}, "values": {"electronic_permittivity": 12.0, "refractive_index": 3.46, "principal_refractive_indices": [3.413, 3.482, 3.482], "birefringence": 0.069, "reflectance_below_the_gap": 0.304, "electronic_polarisability_Å3_per_formula_unit": 17.3, "electronic_permittivity_tensor": [[12.1, 0, 0], [0, 12.1, 0], [0, 0, 11.6]], "born_charges_e": [{"site": "Mn", "mean": 3.01, "tensor": [[2.65, -0.18, 0], [0.18, 2.65, 0], [0, 0, 3.71]]}, {"site": "Ti", "mean": 6.2, "tensor": [[7.1, 0.22, 0], [-0.22, 7.1, 0], [0, 0, 4.41]]}, {"site": "S", "mean": -3.07, "tensor": [[-3.92, 0.75, -0.95], [0.78, -2.58, -0.61], [-1.08, -0.68, -2.71]]}]}, "ground_state": {"method": "r²SCAN", "program": "dft", "energy_above_hull_meV_per_atom": 37, "magnetic_order": "antiferromagnetic"}, "notes_on_the_results": {"notes": ["Where the gap without exact exchange is narrow or closed, as it is here, HSE06's electronic permittivity can be far off.", "The remaining notes are on the crystal's structure and ground state.", "Without a U, the gap in r²SCAN of a compound with moments on an open d shell can be several times too narrow."]}, "run_times": {"this_property": ["HSE06 single point (10 atoms, 50 k-points, spin-polarised): 79 s on 16 vCPUs (Intel Xeon).", "HSE06 DFPT permittivity and Born charges with their ground state (10 atoms, 50 k-points, further k-points of its own for the field's response, spin-polarised): 8.2 min on 32 vCPUs (Intel Xeon).", "Together these used 4.7 vCPU-hours."]}}